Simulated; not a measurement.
{"formula": "La2Au3Ga", "space_group": "Imm2", "property": "orbital make-up of the electronic states", "method": {"name": "r²SCAN, with Löwdin's projections of the states", "program": "our DFT code", "known_error": "In our tests on 61 crystals, our DFT code and VASP agreed within 0.05 eV on a centre and 1 point on a share nine times in ten, but another choice of orbitals often changes a share by 10 to 60% of itself, and typically moves a centre by 0.1 eV, or by 0.3 for an early metal's d and 0.7 for a metal's p."}, "notes": ["Our DFT code projects the states on free atoms' orbitals, made orthogonal by Löwdin's method, and our own script averages over energy, so counts and shares are approximate.", "A shell's centre is the mean energy of the middle 80% of its filled states, over all its element's atoms, and its marks are the means around their 10% and 90% points. Its count includes its share of the bonds, so a formally empty shell has one too.", "Energies are from the Fermi level, and states are counted down to −12 eV, or −17 for La 5d, Ga 4s and Ga 4p. A shell may have gaps between its marks, so its centre is a mean and needn't be a level. Weight in a distant band can pull a mark far out, and the centre too.", "Densities of states are of both spins, and are converged to about 5%, except beside narrow peaks and in dips. Those at the Fermi level are averaged over about 0.1 eV, so beside a steep edge they take in its tail.", "The rest of the states lies in shells that aren't named, such as most elements' outer s, or in no orbital, as between the atoms. Most metals' empty p shells aren't projected on, so their neighbours' counts and shares take in part of that weight.", "The d shell of La is wide enough to take in part of the neighbours' states, so its weight in the filled states and at the Fermi level can be too high.", "The f shell of La is empty in the free atom, so its count is mixed in from other states, and its weight in the filled states and at the Fermi level depends much on the projection.", "These states are calculated without spin–orbit coupling, which would split Au 5d."], "values": {"filled_shells": {"La 5d": {"electrons_per_atom": 2.1, "centre_eV": -2.58, "lower_mark_eV": -6.2, "upper_mark_eV": -0.2}, "La 4f": {"electrons_per_atom": 0.2, "centre_eV": -2.07, "lower_mark_eV": -5.4, "upper_mark_eV": -0.1}, "Au 5d": {"electrons_per_atom": 9.6, "centre_eV": -4.96, "lower_mark_eV": -6.1, "upper_mark_eV": -3.7}, "Ga 4s": {"electrons_per_atom": 1.3, "centre_eV": -6.58, "lower_mark_eV": -8.2, "upper_mark_eV": -2.1}, "Ga 4p": {"electrons_per_atom": 2.3, "centre_eV": -2.43, "lower_mark_eV": -5.7, "upper_mark_eV": -0.2}}, "states_at_the_fermi_level_per_eV_per_atom": 0.71, "mean_states_per_eV_per_atom_in_ranges_from_the_fermi_level": {"−1.5 to 0 eV": 0.5, "−0.3 to 0 eV": 0.75, "0 to 0.3 eV": 0.67, "0 to 1.5 eV": 0.82}, "shares_at_the_fermi_level_percent": {"La 5d": 43, "Ga 4p": 22, "La 4f": 7, "Au 5d": 6, "Ga 4s": 1, "the rest": 21}, "states_at_the_fermi_level_per_eV_per_atom_of_its_element": {"La 5d": 0.92, "La 4f": 0.14, "Au 5d": 0.091, "Ga 4s": 0.036, "Ga 4p": 0.94}}, "structure": {"cell": {"a": 4.073, "b": 4.347, "c": 16.851}, "sites": [["La", "2a", 0, 0, 0], ["La", "2b", 0, 0.5, 0.2479], ["Au", "2a", 0, 0, 0.4234], ["Au", "2a", 0, 0, 0.5871], ["Au", "2b", 0, 0.5, 0.8148], ["Ga", "2b", 0, 0.5, 0.6606]], "relaxed_in": "r²SCAN", "starting_structure": "a calculated one from the Alexandria database"}, "ground_state": {"method": "r²SCAN", "program": "our DFT code", "energy_above_hull_meV_per_atom": 66, "magnetic_order": "none"}, "notes_on_the_results": {"notes": ["Within 1.5 eV of the Fermi level the density of states, per eV and atom and averaged over about 0.1 eV, is highest (1.03) at +0.65 eV. Within 1.5 eV of the Fermi level it is lowest (0.17) at the lower end of that range.", "The remaining notes are on the crystal's structure and ground state.", "Another structure of this formula, one from Alexandria in space group Pmm2, lies 66 meV per atom below the crystal."]}, "run_times": {"this_property": ["Our DFT code, r²SCAN single point with density of states (6 atoms, 9×9×9 k-mesh, 17×17×17 k-mesh for the density of states): 2.1 min on 16 vCPUs (Intel Xeon)."]}}